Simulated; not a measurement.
{"formula": "KLaFe(CN)6", "space_group": "P-31c", "property": "Seebeck coefficient against doping and temperature", "of": {"carriers": "electrons"}, "method": {"name": "Boltzmann equation at a constant relaxation time, on r²SCAN's bands with spin–orbit coupling", "program": "The DFT code and BoltzTraP2 26.3.1", "known_error": "In our only tests with gaps over 1 eV in r²SCAN, on three oxides and TiCoSb, whose gaps reach 2.2 eV, it fell short of all 14 measured coefficients, typically by a third. Our checks add no k-points between the lines that a note describes, so a value can occasionally be off by several times what they show, above all where many bands cross near an edge, as in a supercell."}, "notes": ["Each mass is that of one parabolic band with as many electrons and the same conductivity or Seebeck coefficient.", "The values without an axis are for grains of all orientations side by side.", "While one sign of carrier conducts, the coefficient depends on how the relaxation time changes with energy, and not on its length. The second set of values has scattering in proportion to the density of states, which in doped crystals missed measurements by more, nearly always falling short, and sometimes had the wrong sign.", "Doping only moves the Fermi level in the static crystal's bands, which is crude at 10²¹ per cm³. Phonon drag and polarons are left out, and whether the crystal can be so doped or so heated isn't calculated.", "The remaining notes are on the crystal's structure and ground state.", "The gap in r²SCAN is typically 20 to 30% too narrow, by our tests."], "caution": "Some of these results are doubtful; see the notes after them.", "structure": {"cell": {"a": 7.164, "c": 12.322}, "sites": [["K", "2c", "1/3", "2/3", 0.25], ["La", "2d", "2/3", "1/3", 0.25], ["Fe", "2b", 0, 0, 0], ["C", "12i", 0.0225, 0.2246, 0.5871], ["N", "12i", 0.038, 0.3666, 0.6411]], "relaxed_in": "r²SCAN", "starting_structure": "a measured one from the Crystallography Open Database"}, "values": {"net_doping_per_cm3": [1e+18, 1e+19, 1e+20, 1e+21], "seebeck_coefficient_microvolt_per_K": {"300 K": [-875, -676, -478, -276], "600 K": [-882, -684, -485, -284], "900 K": [-927, -728, -530, -332]}, "seebeck_coefficient_with_scattering_by_density_of_states_microvolt_per_K": {"300 K": [-873, -675, -476, -273], "600 K": [-884, -686, -487, -286], "900 K": [-979, -780, -582, -387]}, "seebeck_coefficient_by_axis_microvolt_per_K": {"a": {"300 K": [-882, -683, -485, -283], "600 K": [-885, -686, -488, -286], "900 K": [-927, -728, -530, -331]}, "c": {"300 K": [null, null, null, null], "600 K": [null, null, null, null], "900 K": [null, null, null, null]}}, "conductivity_over_relaxation_time_1e18_per_ohm_m_s": {"300 K": [9.3e-05, 0.00093, 0.0092, 0.091], "600 K": [6.1e-05, 0.00061, 0.0061, 0.06], "900 K": [4.8e-05, 0.00048, 0.0048, 0.047]}, "conductivity_over_relaxation_time_by_axis_1e18_per_ohm_m_s": {"a": {"300 K": [9.2e-05, 0.00092, 0.0092, 0.091], "600 K": [6.4e-05, 0.00064, 0.0063, 0.062], "900 K": [5e-05, 0.0005, 0.005, 0.049]}, "c": {"300 K": [null, null, null, null], "600 K": [null, null, null, null], "900 K": [null, null, null, null]}}, "fermi_level_above_the_conduction_band_bottom_eV": {"300 K": [-0.23, -0.17, -0.11, -0.05], "600 K": [-0.48, -0.36, -0.25, -0.12], "900 K": [-0.74, -0.56, -0.39, -0.2]}, "conductivity_mass_in_electron_masses": {"300 K": [300, 300, 300, 310], "600 K": [460, 460, 460, 470], "900 K": [580, 580, 580, 600]}, "seebeck_mass_in_electron_masses": {"300 K": [19, 19, 19, 18], "600 K": [10, 10, 10, 9.6], "900 K": [9.6, 9.6, 9.5, 9.4]}, "highest_power_factor_over_relaxation_time_1e10_W_per_m_K2_s": {"300 K": 0.69, "600 K": 0.48, "900 K": 0.52}, "doping_at_that_power_factor_per_cm3": {"300 K": 1e+21, "600 K": 1e+21, "900 K": 1e+21}, "seebeck_coefficient_at_that_power_factor_microvolt_per_K": {"300 K": -276, "600 K": -284, "900 K": -332}, "gap_of_these_bands_eV": 3.75}, "ground_state": {"method": "r²SCAN", "program": "dft", "energy_above_hull_meV_per_atom": 131, "magnetic_order": "none"}, "notes_on_the_results": {"notes": ["The electrons are so heavy that they may hop rather than move in bands, which the calculation assumes.", "The bands have a gap of 3.75 eV, against a gap of 3.81 eV without spin–orbit coupling. r²SCAN puts empty f bands too low and filled ones too high, so these results would be unreliable if the narrow f bands of La lay near a band edge, which this calculation doesn't tell.", "The sums count the calculated bands' states within 1.2 eV of the band edges, with BoltzTraP2's limit on the Fermi function's argument (fd._FD_XMAX) set to 60. For the second set, our script finds the mean squared velocity at each energy in bins of 0.005 meV, on up to eight randomly shifted k-meshes.", "BoltzTraP2 interpolated the bands from 171 k-points that symmetry leaves distinct, and misses further points near the edges by about 1 meV. The crystal's lattice planes lie up to 12.3 Å apart, so each k-point near a band edge was put on a line of 16 across the zone, at right angles to those planes. As a check, the sums were repeated with lines of half as many, and with a Fourier series that is smoother from one line to the next, each time with other random shifts. That changes the given tables of Seebeck coefficients and conductivities by 3% or less, with a coefficient's size taken as at least 86 μV/K and at most 500. Any that it changes by over 5%, or doesn't give, is null, as is an axis's coefficient wherever its conductivity is. So is any mass or power factor that rests on one, or itself changes by over 10%, or whose best doping isn't settled.", "The highest power factor is sought among the dopings of 10¹⁷ to 10²¹ per cm³ that give the coefficient the carriers' own sign, and leave the Fermi level within 0.5 eV of the gap. At 300, 600 and 900 K it is still rising at one of those limits."]}, "run_times": {"this_property": ["r²SCAN+SOC single point with band energies, 2 runs (30 atoms, 32 k-points): 51 s (bands at 12 k-points) and 70 s (bands at 32 k-points) on 16 vCPUs (Intel Xeon).", "r²SCAN+SOC single point with band energies (30 atoms, 32 k-points, bands at 165 k-points): 5.1 min on 16 vCPUs (Intel Xeon).", "BoltzTraP2, band interpolation and Boltzmann transport, 3 runs (30 atoms, 28 bands): from 27 s to 34 s (both of those: 171 irreducible k-points) on 4 vCPUs (Intel Xeon), summing to 91 s.", "Together these used 2.0 vCPU-hours."]}}